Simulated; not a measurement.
{"formula": "FeIn2PuO8", "space_group": "Cmmm", "property": "orbital make-up of the electronic states", "method": {"name": "r²SCAN+U (U = 2.5 eV on Fe and 1 eV on Pu), with Löwdin's projections of the states", "program": "dft", "known_error": "We haven't tested it with a U on an f shell, and without a U another choice of orbitals often changes a share by 10 to 60% of itself, and typically moves a centre by 0.1 eV, or by 0.3 for an early metal's d and 0.7 for a metal's p."}, "notes": ["The DFT code projects the states on free atoms' orbitals, made orthogonal by Löwdin's method, and our own script averages over energy, so counts and shares are approximate.", "A shell's centre is the mean energy of the middle 80% of its filled states, over all its element's atoms, and its marks are the means around their 10% and 90% points. Its count includes its share of the bonds, so a formally empty shell has one too.", "What a shell has below the lowest energy that is counted, as in the 2s bands of N, O and F, is left out, so its count can be short.", "Energies are from the valence-band top, and states are counted down to −12 eV, or −17 for In 5s. A shell may have gaps between its marks, so its centre is a mean and needn't be a level. Weight in a distant band can pull a mark far out, and the centre too.", "The U lowers the filled states of the shell that it acts on and raises the empty ones, so these figures depend on its size.", "In reality the 5f states of Pu are much changed by spin–orbit coupling and by correlation, which are left out, so their figures are only a rough guide.", "The shares of the highest filled and the lowest empty state are means over any states that are degenerate with them. Those within 0.3 eV can differ, since a flatter band nearby can outweigh that state.", "The rest of the states lies in shells that aren't named, such as most elements' outer s, or in no orbital, as between the atoms. Most metals' empty p shells aren't projected on, so their neighbours' counts and shares take in part of that weight.", "The d shell of Pu is wide enough to take in part of the neighbours' states, so its weight in the filled states can be too high.", "These states are calculated without spin–orbit coupling, which would split In 5p.", "The remaining notes are on the crystal's structure and ground state.", "In our tests on oxides, the gap in r²SCAN with a U missed measured ones by 0.5 eV on average, and was about as often too wide as too narrow.", "r²SCAN+U can choose the wrong magnetic order, or give one to a crystal that really has none."], "caution": "The crystal's structure or ground state is in some doubt; see the notes after the results.", "structure": {"cell": {"a": 6.703, "b": 7.013, "c": 6.457}, "sites": [["Fe", "2a", 0, 0, 0], ["In", "4l", 0, 0.5, 0.2381], ["Pu", "2d", 0, 0, 0.5], ["O", "4g", 0.2865, 0, 0], ["O", "4h", 0.3014, 0, 0.5], ["O", "8n", 0, 0.1826, 0.2615]], "relaxed_in": "r²SCAN+U (U = 2.5 eV on Fe and 1 eV on Pu)", "starting_structure": "a calculated one from the Alexandria database"}, "values": {"filled_shells": {"Fe 3d": {"electrons_per_atom": 5.6, "centre_eV": -5.61, "lower_mark_eV": -6.6, "upper_mark_eV": -1.6}, "In 5s": {"electrons_per_atom": 0.5, "centre_eV": -4.98, "lower_mark_eV": -8.7, "upper_mark_eV": -2.3}, "In 5p": {"electrons_per_atom": 0.6, "centre_eV": -3.32, "lower_mark_eV": -5.1, "upper_mark_eV": -1.1}, "Pu 6d": {"electrons_per_atom": 1.6, "centre_eV": -3.9, "lower_mark_eV": -5.6, "upper_mark_eV": -2.1}, "Pu 5f": {"electrons_per_atom": 4.7, "centre_eV": -2.29, "lower_mark_eV": -4.0, "upper_mark_eV": -1.0}, "O 2p": {"electrons_per_atom": 4.7, "centre_eV": -2.4, "lower_mark_eV": -4.8, "upper_mark_eV": -0.6}}, "shares_within_0.3_eV_of_the_valence_band_top_percent": {"O 2p": 78, "Fe 3d": 8, "Pu 5f": 7, "Pu 6d": 1, "the rest": 5}, "shares_within_0.3_eV_of_the_conduction_band_bottom_percent": {"Pu 5f": 72, "O 2p": 21, "Fe 3d": 2, "In 5p": 1, "In 5s": 1, "the rest": 3}, "shares_of_the_highest_filled_state_percent": {"O 2p": 75, "Fe 3d": 13, "Pu 6d": 3, "Pu 5f": 1, "In 5s": 1, "the rest": 7}, "shares_of_the_lowest_empty_state_percent": {"Pu 5f": 82, "O 2p": 12, "In 5s": 2, "In 5p": 1, "the rest": 2}}, "ground_state": {"method": "r²SCAN+U", "program": "dft", "energy_above_hull_meV_per_atom": 147, "magnetic_order": "antiferromagnetic"}, "notes_on_the_results": {"notes": ["The remaining notes are on the crystal's structure and ground state.", "The ground state's moments on plutonium are the spins alone, without the orbital moments that spin–orbit coupling brings. The real moments on plutonium, and their order, may be quite different, or they may vanish.", "The electrons with a U may settle in several states, and this is the lowest that a search found in this cell."]}, "run_times": {"this_property": ["r²SCAN+U single point with density of states (24 atoms, 60 k-points, 648-point k-mesh for the density of states, spin-polarised): 52 s on 16 vCPUs (AMD EPYC)."]}}